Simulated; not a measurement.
{"formula": "Ag3MgCl8", "space_group": "C2/m", "property": "relaxed structure and formation energy", "method": {"name": "r²SCAN+rVV10", "program": "dft", "known_error": "On layered crystals in our tests, it missed measured formation enthalpies by 0.08 eV per atom and volumes by 1.9% on average. Its competing phases and elements may have used any of our builds. Put on one zero, their energies agreed within 0.13 meV per atom in nine of ten, but about one magnetic run in fifty ended in another state."}, "notes": ["The hull is built from a list of measured and predicted phases of these elements, in the same method. Most of those were relaxed by a learned potential and then loosely by DFT, which in a few left the potential's cell as it was.", "In our tests the cohesive energies of 22 transition metals missed by 0.4 eV per atom on average, and a compound carries its elements' errors in proportion.", "The states at the Fermi level are averaged over about 0.1 eV.", "A label such as Ag1 counts that element's sites, in the structure's order.", "The formation energy is relative to fcc Ag, hcp Mg and Cl₂ molecules.", "Our list of phases has no other structure of this formula, so none was compared.", "Without a U, r²SCAN+rVV10 can turn an insulating oxide or halide with moments into a metal.", "r²SCAN+rVV10 can give a metal moments that are too large, or that the real one lacks, and can choose the wrong order."], "values": {"formation_energy_eV_per_atom": -0.968, "energy_above_hull_meV_per_atom": 21, "cohesive_energy_eV_per_atom": 2.79, "band_gap_eV": 0.0, "states_at_fermi_level_per_eV_per_atom": 0.38, "unenhanced_sommerfeld_coefficient_mJ_per_K2_per_mol_of_atoms": 0.9, "density_g_per_cm3": 3.75, "volume_Å3_per_atom": 23.32, "magnetic_order": "antiferromagnetic", "kind_of_order_is_decided_in_this_method": true, "net_moment_μB_per_formula_unit": 0.0, "dimensions_of_bonding": 2, "is_polar": false, "nearest_neighbours_Å": {"Ag–Cl": 2.45, "Mg–Cl": 2.47}, "neighbours": {"Ag1": "6 Cl (4 at 2.45 and 2 at 3.01 Å) [AgCl₆ octahedron, uneven bonds]", "Ag2": "6 Cl (2 at 2.45, 2 at 2.52 and 2 at 2.97 Å) [AgCl₆ octahedron, uneven bonds, angles 81 to 99°]", "Mg": "6 Cl (4 at 2.47 and 2 at 2.61 Å) [MgCl₆ octahedron, angles 86 to 94°]", "Cl1": "3 Ag (2 at 2.45 and 1 at 3.01 Å, the nearest two 93° apart)", "Cl2": "2 Ag at 2.52 Å and 1 Mg at 2.61 Å", "Cl3": "2 Ag at 2.45 and 2.97 Å and 1 Mg at 2.47 Å"}, "shortest_distances_of_other_pairs_Å": {"Ag–Ag": 3.57, "Ag–Mg": 3.57}, "lowest_mixture_of_other_formulas": [{"formula": "Ag3Cl5", "space_group": "C2/m", "share_of_atoms": 0.667, "formation_energy_eV_per_atom": -0.621, "structure_is_by_analogy": true}, {"formula": "MgCl2", "space_group": "R-3m", "share_of_atoms": 0.25, "formation_energy_eV_per_atom": -2.229, "structure_is_from": "the Materials Project"}, {"formula": "Cl2", "space_group": "Cmce", "share_of_atoms": 0.083, "formation_energy_eV_per_atom": -0.207, "structure_is_from": "the Materials Project"}], "energy_above_that_mixture_meV_per_atom": 21}, "structure": {"cell": {"a": 12.877, "b": 7.132, "c": 6.897, "beta": 117.91}, "sites": [["Ag", "2a", 0, 0, 0], ["Ag", "4f", 0.25, 0.25, 0.5], ["Mg", "2b", 0, 0.5, 0], ["Cl", "4i", 0.2636, 0, 0.2693], ["Cl", "4i", 0.2708, 0, 0.774], ["Cl", "8j", 0.0096, 0.2481, 0.764]], "relaxed_in": "r²SCAN+rVV10", "before_relaxation": {"source": "a calculated one from the Alexandria database", "space_group": "C2/m", "cell": {"a": 14.572, "b": 7.184, "c": 7.078, "beta": 118.75}, "sites": [["Ag", "2a", 0, 0, 0], ["Ag", "4f", 0.25, 0.25, 0.5], ["Mg", "2b", 0, 0.5, 0], ["Cl", "4i", 0.2487, 0, 0.2591], ["Cl", "4i", 0.2901, 0, 0.7846], ["Cl", "8j", 0.0011, 0.2478, 0.7631]]}}, "notes_on_the_results": {"notes": ["DFT reaches this structure both by itself and after a learned potential has taken the relaxation's first steps. No distortion of lower symmetry was looked for, except any that an order of spins or orbitals brings, so the crystal may be unstable against one.", "Through its 6 Cl, each Ag shares edges with 4 Ag and 2 Mg. Through its 6 Cl, Mg shares edges with 6 Ag.", "The strongest bonds, judged by their lengths, form layers, and the shortest contact between those is Cl–Cl at 3.46 Å."]}, "run_times": {"relaxation_and_ground_state": ["The learned potential PET-MAD, first guess at the structure, which DFT may not use (12 atoms): 13 s on 4 vCPUs (Intel Xeon).", "r²SCAN+rVV10 single point, 2 runs (12 atoms, spin-polarised): 10 s (30 k-points) and 13 s (32 k-points) on 4 vCPUs (AMD EPYC).", "r²SCAN+rVV10 single point, 19 runs (light settings): from 7 s (12 atoms, 120 k-points) to 35 s (24 atoms, 64 k-points, spin-polarised) on 16 vCPUs (AMD EPYC), summing to 4.4 min.", "r²SCAN+rVV10 relaxation, 7 runs (spin-polarised): from 11 s (12 atoms, 48 k-points, 6 steps) to 74 s (24 atoms, 192 k-points, 7 steps) on 16 vCPUs (AMD EPYC), summing to 4.1 min.", "r²SCAN+rVV10 single point with band energies (24 atoms, 192 k-points, bands at 149 k-points, spin-polarised): 82 s on 16 vCPUs (AMD EPYC).", "Together these used 2.7 vCPU-hours."]}}